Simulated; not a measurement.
{"material": "amorphous Hf₅₇W₃₈La₅ oxide", "family": "optical oxide films and glasses", "design": {"base": "Hf", "second": "W", "second_percent": 38, "third": "La", "third_percent": 5, "fourth": null, "fourth_percent": 0}, "nominal_atomic_percent": {"Hf": 16.99, "La": 1.49, "O": 70.19, "W": 11.33}, "method": "One cell of this glass, which learned potentials quenched from the melt and DFT then relaxed. One cell's values scatter about the glass's. Springs kept the hot anions from pairing. So fast a quench leaves more disorder than a real glass has, and the composition may really crystallise or unmix. VASP then calculated the cells in r²SCAN+rVV10 at one k-point, without spin. A cell counts as relaxed if no force is over 0.15 eV/Å. A learned potential proposes how the ions follow a strain or a field, and directions in which it slides are pinned. That can leave one cell's modulus a fifth too high. The moduli are Voigt's averages, an upper bound. Neighbours are counted within 1.32 times the cation's usual distance to its three nearest anions, and their means are over the cations. The mean bond length averages each kind of bond's median. The formation energy is from the elements' crystals and molecules, whose runs had their own cutoff and k-meshes, with no correction. The electrons' responses are plain r²SCAN's. The spectrum is of independent electrons on a finer mesh, with the empty bands raised by HSE06's shift. Tauc's line is fitted where α is 30,000 to 200,000 per cm, and no gap is given where it ends well below the cells' lowest transitions. The index is at 633 nm, from ε∞ in a finite field, with that spectrum's dispersion.", "check_against_measurements": {"summary": "Against measurements on dense films and bulk glasses of oxides and oxynitrides, this method's mean error, and its root-mean-square error in a change, were: density 1% low and 5% (45 cases); Young's modulus 18% low and 21% (29 cases); index 1% high and 3% (34 cases); dielectric constant κ 3% low and 37% (76 cases); Tauc gap 13% low and 23% (31 cases, and 1 with no value). Over amorphous materials of all sorts, they were 1% high and 2% for 50 bond lengths, and 1% high and 13% for 53 coordination numbers. No formation energy or thermal conductivity was compared.", "properties": {"density": {"bar": "met", "least_change_taken_as_resolved": "12%"}, "Young's modulus": {"bar": "missed, with an error in a change of 21% (23% among films), against a bar of 11% and 64% for predicting no change", "least_change_taken_as_resolved": "26%"}, "refractive index": {"bar": "missed, with an error in a change of 4.1% among films, against a bar of 3.5% and 19% for predicting no change", "least_change_taken_as_resolved": "7%"}, "dielectric constant κ": {"bar": "missed, with an error in a change of 37% (45% among films), against a bar of 15% and 90% for predicting no change", "least_change_taken_as_resolved": "57%"}, "Tauc gap": {"bar": "missed, with an error in a change of 23%, against a bar of 9% and 39% for predicting no change", "least_change_taken_as_resolved": "26%"}, "mean bond length": {"bar": "missed, with an error in a change of 2.7% among films, against a bar of 2% and 22% for predicting no change", "least_change_taken_as_resolved": "4%"}, "mean coordination number": {"bar": "missed, with an error in a change of 13% (15% among films), against a bar of 10% and 69% for predicting no change", "least_change_taken_as_resolved": "17%"}}}, "atoms_in_the_cell": {"Hf": 17, "La": 2, "O": 70, "W": 11}, "density_g_per_cm3": 7.707, "youngs_modulus_gpa": 89.503, "mean_coordination": 5.833, "mean_bond_length_angstrom": 2.044, "formation_energy_ev_per_atom": -3.082, "static_dielectric_constant": 14.735, "refractive_index": 2.03, "tauc_gap_ev": 4.249, "bulk_modulus_gpa": 70.23, "shear_modulus_gpa": 34.756, "electronic_dielectric_constant": 3.958, "hse06_gap_between_levels_at_gamma_ev": 4.22, "failures": [], "structure_from_the_learned_potential": {"cubic_cell_side_angstrom": 11.303, "positions_angstrom": {"Hf": [[5.877, 4.744, 1.857], [4.467, 7.669, 7.371], [11.103, 10.188, 6.132], [3.018, 7.433, 10.237], [10.744, 2.117, 8.035], [1.414, 7.249, 5.379], [3.856, 1.716, 2.896], [11.054, 9.656, 2.956], [8.187, 10.91, 3.572], [5.142, 4.731, 10.146], [1.852, 1.793, 5.979], [7.271, 1.458, 9.488], [8.128, 10.412, 0.343], [2.36, 10.654, 8.314], [1.465, 0.687, 0.787], [3.396, 7.245, 2.734], [8.462, 3.415, 3.818]], "La": [[8.496, 4.783, 9.804], [1.195, 4.119, 3.075]], "O": [[7.899, 3.715, 1.891], [10.878, 1.394, 1.169], [6.122, 0.024, 10.851], [10.848, 0.71, 9.886], [6.787, 4.561, 4.309], [11.266, 8.624, 4.739], [2.65, 2.605, 4.311], [8.297, 1.299, 0.265], [2.329, 3.605, 7.133], [0.366, 9.816, 8.455], [11.112, 7.925, 1.902], [6.702, 5.324, 11.219], [3.673, 11.093, 3.785], [6.427, 3.194, 9.785], [6.278, 1.054, 7.742], [9.446, 4.7, 5.005], [8.871, 2.398, 8.838], [4.662, 6.542, 9.209], [7.429, 8.525, 0.567], [9.936, 9.566, 10.719], [6.531, 8.352, 7.434], [9.832, 6.38, 11.173], [3.673, 3.184, 9.579], [9.459, 10.336, 1.934], [8.254, 10.866, 9.478], [0.716, 3.124, 9.494], [5.32, 3.332, 6.573], [5.239, 2.899, 2.333], [5.179, 1.541, 4.721], [7.871, 8.766, 3.716], [2.954, 6.85, 6.496], [5.449, 6.158, 6.272], [4.32, 9.12, 11.011], [6.911, 10.495, 2.049], [0.958, 7.622, 10.365], [7.74, 2.555, 5.652], [3.754, 0.444, 1.049], [0.789, 5.324, 0.994], [1.816, 6.328, 3.596], [11.159, 7.05, 6.868], [2.279, 5.584, 9.389], [2.178, 2.261, 1.778], [4.215, 11.249, 9.068], [3.191, 8.703, 8.665], [2.579, 8.656, 4.158], [8.727, 6.75, 6.171], [10.372, 4.433, 7.797], [6.99, 6.548, 2.363], [11.297, 2.423, 6.129], [9.86, 3.563, 11.273], [10.27, 3.384, 2.778], [4.519, 5.72, 2.971], [3.297, 0.239, 6.551], [1.232, 0.001, 5.062], [7.521, 4.786, 7.453], [10.076, 0.29, 7.41], [0.621, 5.195, 5.429], [9.38, 9.288, 7.401], [2.224, 11.004, 10.448], [5.086, 8.489, 2.647], [7.19, 11.177, 5.371], [1.214, 10.598, 2.083], [9.994, 10.704, 4.48], [4.301, 4.749, 0.524], [4.428, 9.259, 5.991], [8.527, 7.096, 8.976], [1.341, 1.068, 7.918], [1.751, 9.413, 6.505], [2.78, 7.339, 0.9], [8.505, 1.514, 3.092]], "W": [[6.837, 8.308, 2.31], [3.089, 10.174, 5.192], [10.159, 10.544, 9.215], [6.412, 1.377, 5.966], [0.092, 6.853, 0.462], [6.37, 4.664, 6.109], [8.247, 7.894, 7.465], [9.415, 2.472, 1.244], [2.207, 3.877, 8.88], [10.393, 5.474, 6.351], [4.346, 10.864, 10.828]]}}, "structure_relaxed_by_dft": {"cubic_cell_side_angstrom": 11.162, "positions_angstrom": {"Hf": [[5.801, 4.824, 1.538], [4.252, 7.617, 7.231], [10.869, 10.276, 6.231], [3.152, 7.084, 10.248], [10.642, 1.876, 8.359], [1.222, 7.371, 5.295], [3.927, 1.7, 2.581], [11.092, 9.933, 3.09], [8.057, 10.819, 3.743], [5.484, 4.702, 9.61], [1.723, 1.851, 5.724], [7.217, 1.362, 9.392], [8.021, 10.259, 0.546], [2.513, 10.407, 8.055], [1.434, 0.882, 0.434], [3.256, 7.099, 2.804], [8.33, 3.347, 3.875]], "La": [[8.857, 5.227, 9.613], [1.241, 3.989, 2.684]], "O": [[7.759, 3.76, 1.944], [10.83, 1.695, 1.249], [6.097, 11.096, 10.75], [10.933, 0.418, 9.972], [6.843, 4.594, 4.467], [10.97, 8.741, 4.807], [2.558, 2.317, 3.979], [8.28, 1.259, 0.275], [2.274, 3.23, 7.25], [11.068, 9.215, 8.2], [0.034, 8.141, 2.073], [6.927, 5.202, 10.873], [3.896, 10.976, 3.596], [6.172, 2.84, 9.92], [6.223, 1.117, 7.646], [9.273, 4.323, 5.522], [8.814, 2.441, 8.86], [4.5, 6.329, 8.758], [7.277, 8.397, 0.708], [9.872, 9.329, 10.916], [6.262, 8.391, 7.45], [9.767, 6.697, 0.029], [3.737, 3.386, 9.558], [9.352, 10.281, 2.129], [8.16, 10.496, 9.544], [1.06, 2.525, 9.834], [5.507, 3.455, 6.523], [5.154, 2.982, 1.831], [5.169, 1.916, 4.429], [7.738, 8.675, 3.849], [2.75, 6.8, 6.329], [5.174, 6.194, 5.941], [4.342, 8.841, 10.898], [6.772, 10.364, 2.187], [1.095, 7.715, 10.285], [7.78, 2.222, 5.569], [3.74, 0.373, 0.894], [0.745, 5.435, 0.934], [1.641, 6.239, 3.705], [11.091, 6.161, 6.355], [1.988, 5.458, 9.37], [2.349, 2.39, 1.376], [4.387, 10.827, 8.764], [3.056, 8.481, 8.622], [2.358, 8.727, 3.96], [7.885, 6.476, 6.042], [10.904, 4.086, 8.144], [6.828, 6.445, 2.433], [10.904, 2.307, 6.344], [9.638, 3.691, 0.015], [10.081, 3.475, 2.91], [4.299, 5.483, 2.733], [3.249, 0.47, 6.28], [1.227, 11.151, 4.734], [6.933, 5.086, 8.027], [9.692, 0.162, 7.707], [1.006, 3.983, 5.107], [8.926, 9.241, 6.411], [2.348, 10.886, 10.083], [4.925, 8.34, 2.827], [6.642, 10.998, 5.235], [1.21, 10.734, 1.822], [9.888, 11.0, 4.569], [4.435, 5.519, 0.017], [4.247, 9.26, 5.887], [8.747, 7.505, 8.613], [1.032, 0.556, 7.473], [1.698, 9.37, 6.412], [2.568, 7.301, 1.035], [8.299, 1.529, 2.985]], "W": [[6.683, 8.224, 2.456], [3.04, 10.196, 4.929], [10.011, 10.144, 9.321], [6.186, 1.474, 5.849], [0.231, 7.108, 0.587], [6.398, 4.981, 6.185], [7.947, 7.933, 7.092], [9.215, 2.542, 1.269], [2.133, 3.731, 8.978], [10.867, 4.361, 6.279], [4.35, 10.582, 10.585]]}}, "run_times": ["melt and quench on the learned potential PET-MAD-S 1.6 (with VASP's single points, to correct its pressure), 6 runs (99 to 100 atoms): 9,495 to 13,658 s each on 4 vCPUs (AMD EPYC).", "r²SCAN+rVV10 relaxation in VASP, 6 runs (99 to 100 atoms): 711 to 5,359 s each on 16 vCPUs (AMD EPYC).", "r²SCAN response to a field in VASP, 4 runs (99 to 100 atoms): 3,432 to 4,765 s each on 16 vCPUs (AMD EPYC, Intel Xeon).", "r²SCAN+rVV10 force constants in VASP, 4 runs (99 to 100 atoms): 932 to 1,745 s each on 16 vCPUs (AMD EPYC).", "r²SCAN+rVV10 elastic constants in VASP, 6 runs (99 to 100 atoms): 1,037 to 2,200 s each on 16 vCPUs (AMD EPYC, Intel Xeon).", "HSE06 levels in VASP, 4 runs (99 to 100 atoms): 277 to 699 s each on 16 vCPUs (AMD EPYC).", "r²SCAN optical spectrum in VASP, 4 runs (99 to 100 atoms): 548 to 1,625 s each on 16 vCPUs (AMD EPYC).", "r²SCAN response to a field in VASP (again, by damped steps, as the Born charges had missed their sum rule) (99 atoms): 2,935 s on 16 vCPUs (AMD EPYC)."]}